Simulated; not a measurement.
{"formula": "PrLuO3", "space_group": "Pnma", "property": "lattice thermal conductivity", "of": {"temperature_K": 600}, "method": {"name": "the phonons' Boltzmann equation with three-phonon, four-phonon and isotope scattering, and wave-like tunnelling between branches, on forces from r²SCAN", "program": "Our DFT code, phono3py 4.13 and FourPhonon 1.3, with our own scripts for the force constants", "known_error": "In our tests near 300 K, some in PBEsol, crystals that were too anharmonic for this method or had imaginary modes came out at 0.3 to 4 times the measured value."}, "notes": ["The crystal is taken as perfectly ordered, and any mixing of its elements on one kind of site, as in a solid solution, would usually lower the conductivity, and greatly if their masses differ widely.", "An element's sites are numbered in the order in which the structure lists them.", "Wavevectors q are in the reciprocal axes of the conventional cell.", "Our tests of these vibrations against measurement had no crystal with a partly filled 4f shell in the core.", "The remaining notes are on the crystal's structure and ground state.", "Pr is calculated as trivalent, with its 4f electrons held in the core, so their moment and levels are left out. Its PAW file is pslibrary's, regenerated with an added f projector that was set by agreement with VASP.", "Pr's filled 4f level can really lie above the anions' bands, and narrow the gap greatly.", "The gap in r²SCAN is usually too narrow, unless a real 4f level lies inside it."], "caution": "Some of these results are doubtful; see the notes after them.", "structure": {"cell": {"a": 6.007, "b": 8.342, "c": 5.759}, "sites": [["Pr", "4c", 0.0555, 0.25, 0.482], ["Lu", "4a", 0, 0, 0], ["O", "4c", 0.4463, 0.25, 0.6249], ["O", "8d", 0.1967, 0.5664, 0.6943]], "relaxed_in": "r²SCAN", "starting_structure": "a calculated one from the Materials Project"}, "values": {"conductivity_W_per_m_K": null}, "ground_state": {"method": "r²SCAN", "program": "our DFT code", "energy_above_hull_meV_per_atom": 0, "magnetic_order_without_4f_moments": "none"}, "notes_on_the_results": {"notes": ["The conductivity isn't settled, since at 600 K the calculated widths of its phonons are on average 11.3% of their frequencies, and we trust this perturbation theory only up to 8%. The fitted force constants give no imaginary phonon.", "The solution itself came to 1.42 W/(m K), as a mean over directions. That and the figures below may be far off, and count as no values. In our tests, crystals that were too anharmonic mostly came out at 0.4 to 0.9 times their measured conductivities, but CuI at 4 times. The force constants were fitted to the forces in 70 randomly displaced supercells, with Born charges found by perturbation theory in our DFT code with r²SCAN.", "By direction, the solution came to 1.38 W/(m K) along a, 1.47 along b and 1.41 along c.", "The heat capacity is 2.73 MJ/(m³ K). In displacements as large as classical thermal motion's, the cubic forces are 22% of the harmonic ones. The strongest bonds set that figure, which says little of a loosely held atom. Over all the modes, most of which carry little heat, the phonons' widths are on average 11.3% of their frequencies. Four-phonon collisions make 34% of the scattering of those that carry the heat.", "Half of the heat is carried by phonons below 51 cm⁻¹, and nine tenths below 316, in a spectrum that reaches 638. Half is carried by free paths of over 9.5 nm, in modes that hold 0.33% of the heat capacity. Half is carried by phonons that are faster than 2.7 km/s, and half by those that live longer than 3.4 ps. These medians follow whichever modes still carry the heat, so more scattering can raise them.", "By frequency, in steps of 50 cm⁻¹ from zero, the shares of the heat are 49, 22, 10, 4, 2, 2, 3, 3 and 2%, with 4% above 450. By branch, counted from the lowest at each wavevector, the first 6 carry 20, 21, 24, 1, 1 and 2%, and the other 54 together 32%.", "These are the 8 modes with the largest shares of the heat on this mesh of 315 wavevectors, each with its number of equivalent wavevectors, its frequency, speed and lifetime, and their joint share: branch 1 at q = (0, 1/5, 0), ×2, 23 cm⁻¹, 2.9 km/s, 32 ps, 5.9%; branch 3 at q = (0, 0, 1/9), ×2, 36 cm⁻¹, 5.5 km/s, 9.8 ps, 4.9%; branch 3 at q = (1/7, 0, 0), ×2, 46 cm⁻¹, 5.6 km/s, 6.6 ps, 4.7%; branch 1 at q = (0, 0, 1/9), ×2, 19 cm⁻¹, 2.8 km/s, 30 ps, 4.0%; branch 3 at q = (0, 1/5, 1/9), ×4, 53 cm⁻¹, 4.8 km/s, 4.2 ps, 3.6%; branch 3 at q = (1/7, 1/5, 0), ×4, 62 cm⁻¹, 5.0 km/s, 3.5 ps, 3.2%; branch 2 at q = (0, 1/5, 0), ×2, 26 cm⁻¹, 3.1 km/s, 14 ps, 3.2%; branch 2 at q = (1/7, 1/5, 1/9), ×8, 38 cm⁻¹, 2.7 km/s, 6.6 ps, 3.1%. The modes nearest Γ also stand for the longer waves that the mesh misses, so their shares, and those of the lowest frequencies, depend on the mesh. The four-phonon rates are sampled at random, so the lifetime and share of a mode that is scattered mostly that way can be far off.", "It would be 39% higher without four-phonon scattering, the same with one isotope of each element, and the same by relaxation times. Tunnelling between modes gives 43% of it, or 0.61 W/(m K), which is left out of the shares of the heat above. Our own correction for the longest sound waves, which phono3py's mesh samples poorly, gives 11% of the conductivity. In grains of 100 nm, whose walls scatter every phonon, it is 1.28 W/(m K), or 90% as much. That includes 0.61 W/(m K) of tunnelling, which was calculated again with the walls' scattering added to the modes' widths. Of the heat in those grains, tunnelling aside, half is carried below 62 cm⁻¹ and nine tenths below 353, and the lowest three branches carry 57%. With tunnelling, the conductivity within such a grain is 1.26 W/(m K) along a, 1.30 along b and 1.28 along c. Tunnelling isn't calculated again for the mean values without four-phonon scattering and with one isotope of each element, but is held at 0.61 W/(m K).", "By the fitted force constants, the lowest optical mode at Γ is 69 cm⁻¹, with 42% of its kinetic energy on Lu, 31% on Pr and 27% on O (26% on O2); and the lowest mode of the waves that double the cell, at q = (1/2, 0, 1/2), is 32 cm⁻¹, moving the atoms mostly along b, with 55% of its kinetic energy on Pr, 24% on Lu and 22% on O (21% on O2). Under 40 cm⁻¹ the fit can be off by tens of cm⁻¹, and can hide a weak instability. A mode can be low because its atoms are heavy, so these shares needn't show which atom is held most loosely.", "At 600 K its phonons are strongly damped. Heat then also shifts their frequencies, which is left out, and can change the value by a third or more. The 4f levels of Pr, which scatter phonons and hold heat in a real crystal, are left out.", "A separate calculation of its harmonic spectrum, by frozen waves, found no imaginary mode at its own wavevectors."]}, "run_times": {"this_property": ["Drawing of randomly displaced supercells: 2 s on 4 vCPUs (AMD EPYC).", "Our DFT code, r²SCAN single point, 64 runs: from 8 s (80 atoms, 3 k-points) to 51 s (100 atoms, 2×2×2 k-mesh) on 16 vCPUs, summing to 21 min.", "Our DFT code, r²SCAN single point, 10 runs: from 20 s (60 atoms, 4 k-points) to 39 s (80 atoms, 2 k-points) on 4 vCPUs (AMD EPYC), summing to 5.6 min.", "Our DFT code, r²SCAN DFPT permittivity and Born charges with their ground state (20 atoms, 36 k-points, 144-point k-mesh for the field's response in a reduced basis): 3.0 min on 16 vCPUs (AMD EPYC).", "phono3py and FourPhonon, phonon Boltzmann transport with three-phonon scattering and randomly sampled four-phonon processes, after a fit of force constants to given forces (20 atoms, 315 three-phonon q-points): 9.2 min on 16 vCPUs (AMD EPYC).", "Together these used 9.1 vCPU-hours."]}}